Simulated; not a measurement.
{"formula": "Pd14AuGe", "space_group": "Amm2", "property": "electric field gradients and quadrupole couplings", "method": {"name": "r²SCAN", "program": "our DFT code", "known_error": "These runs use our DFT code's usual PAW data, as the ground state did."}, "notes": ["The gradients are for atoms at rest. Vzz is the tensor's principal value of largest size. A coupling is the size of eQVzz/h, for the isotope's tabulated quadrupole moment Q (Stone, IAEA, INDC(NDS)-0833, 2021). A site's number counts its element's sites in the structure's order.", "Spin–orbit coupling is left out, which can move the gradients at and beside Au. In our tests it moved some heavy elements' by next to nothing, and Bi's in Bi₂Se₃ by over half.", "The gradients are those of the magnetic state, whose order, uneven filling of the orbitals or slight distortion can give a site a gradient or an asymmetry that the structure's symmetry forbids. Where it makes a site's atoms differ, the largest is given. An NQR line leaves out the hyperfine field of that order, which would split it."], "caution": "Some of these results are doubtful; see the notes after them.", "structure": {"cell": {"a": 9.067, "b": 5.578, "c": 9.546}, "sites": [["Pd", "2a", 0, 0, 0], ["Pd", "2a", 0, 0, 0.5006], ["Pd", "4c", 0.2459, 0, 0.1677], ["Pd", "4c", 0.2543, 0, 0.67], ["Pd", "4d", 0, 0.2488, 0.7507], ["Pd", "4e", 0.5, 0.248, 0.0841], ["Pd", "8f", 0.252, 0.2469, 0.9178], ["Au", "2b", 0.5, 0, 0.3331], ["Ge", "2b", 0.5, 0, 0.836]], "relaxed_in": "r²SCAN", "starting_structure": "a calculated one from the Alexandria database"}, "values": {"sites": {"Pd1": {"Vzz_1e21_V_per_m2": 1.37, "asymmetry": 0.34, "isotope": "105Pd", "quadrupole_coupling_size_MHz": 21.9, "highest_NQR_line_MHz": 6.43}, "Pd2": {"Vzz_1e21_V_per_m2": 0.88, "asymmetry": 0.46, "isotope": "105Pd", "quadrupole_coupling_size_MHz": 14.1, "highest_NQR_line_MHz": 4.07}, "Pd3": {"Vzz_1e21_V_per_m2": -1.57, "asymmetry": 0.25, "isotope": "105Pd", "quadrupole_coupling_size_MHz": 25.1, "highest_NQR_line_MHz": 7.45}, "Pd4": {"Vzz_1e21_V_per_m2": 1.64, "asymmetry": 0.46, "isotope": "105Pd", "quadrupole_coupling_size_MHz": 26.2, "highest_NQR_line_MHz": 7.58}, "Pd5": {"Vzz_1e21_V_per_m2": -0.75, "asymmetry": 0.85, "isotope": "105Pd", "quadrupole_coupling_size_MHz": 12.0, "highest_NQR_line_MHz": 3.24}, "Pd6": {"Vzz_1e21_V_per_m2": 4.96, "asymmetry": 0.37, "isotope": "105Pd", "quadrupole_coupling_size_MHz": 79.2, "highest_NQR_line_MHz": 23.1}, "Pd7": {"Vzz_1e21_V_per_m2": 1.65, "asymmetry": 0.97, "isotope": "105Pd", "quadrupole_coupling_size_MHz": 26.3, "highest_NQR_line_MHz": 6.99}, "Au": {"Vzz_1e21_V_per_m2": 13.9, "asymmetry": 0.17, "Vzz_axis": "along b (towards a neighbouring Ge)", "isotope": "197Au", "quadrupole_coupling_size_MHz": 184, "highest_NQR_line_MHz": 92.4}, "Ge": {"Vzz_1e21_V_per_m2": 4.29, "asymmetry": 0.52, "isotope": "73Ge", "quadrupole_coupling_size_MHz": 20.3, "highest_NQR_line_MHz": 3.31}}}, "ground_state": {"method": "r²SCAN", "program": "our DFT code", "energy_above_hull_meV_per_atom": 60, "magnetic_order": "ferromagnetic", "kind_of_order_is_decided_in_this_method": false}, "notes_on_the_results": {"notes": ["By Löwdin's projections in our DFT code, Au's d orbitals hold 9.68 electrons, and dxy + dx²−y² − (dxz + dyz)/2 − dz² is +0.05, with z along the axis of Vzz. These counts move charge from anions to cations, so they compare only between sites with like neighbours, and to about 0.03 electron. A positive imbalance makes Vzz more positive, but uneven p orbitals, which aren't counted, often outweigh it.", "The gradient at Pd1, Pd2, Pd3, Pd4, Pd5, Pd6 and Pd7 is what is left of large parts that cancel. In our repeats of gradients over 0.3 × 10²¹ V/m² that passed our other checks, our DFT code's and VASP's sizes differed by over a quarter at 3 of 36 sites of Pd.", "The gradient at Au is less sure than the known error says. Those of linear gold(I) were 11 to 38% too small, and those of square-planar gold(III) up to 1.9 mm/s off, most of all where the measured one is near zero.", "At Pd1, Pd2, Pd3, Pd4, Pd5, Pd6, Pd7 and Ge, a coarser mesh of k-points may change the gradient by up to a quarter, or by 0.04 × 10²¹ V/m² where it is small.", "Where the asymmetry is near 1, Vzz's sign and axis say little.", "The remaining notes are on the crystal's structure and ground state.", "The magnetic order is undecided, since the lowest states are too close to rank with confidence. DFT often gives a metal weak moments that the real one lacks, so this one's may not be real."]}, "run_times": {"this_property": ["Our DFT code, r²SCAN single point with electric field gradients (16 atoms, 864 k-points, spin-polarised): 5.2 min on 16 vCPUs (Intel Xeon).", "Our DFT code, r²SCAN single point with electric field gradients on a coarser k-mesh as a check (16 atoms, 360 k-points, spin-polarised): 64 s on 16 vCPUs (Intel Xeon).", "Our DFT code, r²SCAN single point (16 atoms, 960 k-points, spin-polarised): 7.3 min on 16 vCPUs (Intel Xeon).", "Together these used 3.6 vCPU-hours."]}}